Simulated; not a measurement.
{"series": "Fluorite oxides with 2 Sc on cation sites and 2 F on anion sites, in a cell of 32 formula units, stress-free", "what_changes": "the host", "about": "These values are gathered from the members' own records, and the series may have further members that aren't given here. A pair of members is compared in the methods that have both. The methods disagree on it if two put it in opposite orders, each by more than any stated margin, and it's otherwise too close to tell if one is within that margin. Signs are counted likewise. A percentage is null where the mean size is within the margin. Agreement between methods doesn't show that they're right.", "quantities": [{"quantity": "the monoclinic (P2₁/c) phase's energy over the polar phase's, in meV per formula unit", "methods_and_checks": ["DFT, from structures that the learned potential PET-MAD proposed. Each semilocal functional has its own relaxations, and any other method is a single point on those of r²SCAN+rVV10. The nearest checks against measurements follow, for r²SCAN+rVV10. The tetragonal phase's energy over the monoclinic's at 0 K, against the heats of that change in hot HfO2 and ZrO2: 28% too high on 2 values (mark 30%); the change is 98% off. This missed our marks. Whether the dopants with which one lab found a high remanent polarisation (Y, La, Sr, Ba, Nd, Sm and Er) favour polar over monoclinic HfO2, at 6.25%, more than those with a low one (Al, Ga, In, Mg, Co and Ni): 42 of 42 pairs go the right way. This met our marks. The order within either group wasn't tested. Which way HfO2's phases move with more Y, Sr, Ba, Mg or Ce, against experiment: 5 of 6 go the right way. This met our marks. The wrong one is Mg's."], "members": [{"member": "Hf0.5Zr0.5O2", "r²SCAN+rVV10": -37.0, "r²SCAN": -53.6, "PBEsol": -54.4, "LDA": -42.4, "HSE06": -64.4}, {"member": "HfO2", "r²SCAN+rVV10": -43.0, "r²SCAN": -60.0, "PBEsol": -59.3, "LDA": -48.5, "HSE06": -68.4}, {"member": "ZrO2", "r²SCAN+rVV10": -32.5, "r²SCAN": -48.5, "PBEsol": -50.9, "LDA": -38.1, "HSE06": -61.7}], "agreement": {"margin": 2.0, "all methods": {"on_each_member's_sign": {"agree": 3, "disagree": 0}, "on_each_pair's_order": {"agree": 3, "disagree": 0}}, "r²SCAN against r²SCAN+rVV10": {"on_each_member's_sign": {"agree": 3, "disagree": 0}, "on_each_pair's_order": {"agree": 3, "disagree": 0}, "mean_difference": -16.5, "mean_absolute_difference_as_percent_of_the_mean_size": 44.1, "mean_absolute_difference_in_changes_between_members_as_percent_of_their_mean_size": 9.5}, "PBEsol against r²SCAN+rVV10": {"on_each_member's_sign": {"agree": 3, "disagree": 0}, "on_each_pair's_order": {"agree": 3, "disagree": 0}, "mean_difference": -17.4, "mean_absolute_difference_as_percent_of_the_mean_size": 46.3, "mean_absolute_difference_in_changes_between_members_as_percent_of_their_mean_size": 20.0}, "LDA against r²SCAN+rVV10": {"on_each_member's_sign": {"agree": 3, "disagree": 0}, "on_each_pair's_order": {"agree": 3, "disagree": 0}, "mean_difference": -5.5, "mean_absolute_difference_as_percent_of_the_mean_size": 14.7, "mean_absolute_difference_in_changes_between_members_as_percent_of_their_mean_size": 1.9}, "HSE06 against r²SCAN+rVV10": {"on_each_member's_sign": {"agree": 3, "disagree": 0}, "on_each_pair's_order": {"agree": 3, "disagree": 0}, "mean_difference": -27.3, "mean_absolute_difference_as_percent_of_the_mean_size": 72.9, "mean_absolute_difference_in_changes_between_members_as_percent_of_their_mean_size": 36.2}}}, {"quantity": "the tetragonal (P4₂/nmc) phase's energy over the polar phase's, in meV per formula unit", "methods_and_checks": ["DFT, from structures that the learned potential PET-MAD proposed. Each semilocal functional has its own relaxations, and any other method is a single point on those of r²SCAN+rVV10. The nearest checks against measurements follow, for r²SCAN+rVV10. The tetragonal phase's energy over the monoclinic's at 0 K, against the heats of that change in hot HfO2 and ZrO2: 28% too high on 2 values (mark 30%); the change is 98% off. This missed our marks. Whether the dopants with which one lab found a high remanent polarisation (Y, La, Sr, Ba, Nd, Sm and Er) favour polar over monoclinic HfO2, at 6.25%, more than those with a low one (Al, Ga, In, Mg, Co and Ni): 42 of 42 pairs go the right way. This met our marks. The order within either group wasn't tested. Which way HfO2's phases move with more Y, Sr, Ba, Mg or Ce, against experiment: 5 of 6 go the right way. This met our marks. The wrong one is Mg's."], "members": [{"member": "Hf0.5Zr0.5O2", "r²SCAN+rVV10": 57.4, "r²SCAN": 58.7, "PBEsol": 53.3, "LDA": 43.6}, {"member": "HfO2", "r²SCAN+rVV10": 78.8, "r²SCAN": 78.6, "PBEsol": 72.0, "LDA": 67.4, "HSE06": 72.9}, {"member": "ZrO2", "r²SCAN+rVV10": 33.0, "r²SCAN": 36.2, "PBEsol": 31.6, "LDA": 16.5, "HSE06": 37.5}]}, {"quantity": "the polar phase's gap, in eV", "methods_and_checks": ["DFT, from structures that the learned potential PET-MAD proposed. Each semilocal functional has its own relaxations, and any other method is a single point on those of r²SCAN+rVV10. The gap counts a defect's level. The nearest checks against measurements follow. The HSE06 gap, against a film of Hf0.5Zr0.5O2: 6% too high on 1 value (mark 10%). This met our marks."], "members": [{"member": "Hf0.5Zr0.5O2", "r²SCAN+rVV10": 4.54, "r²SCAN": 4.54, "PBEsol": 4.0, "LDA": 4.02, "HSE06": 5.69}, {"member": "HfO2", "r²SCAN+rVV10": 4.88, "r²SCAN": 4.88, "PBEsol": 4.31, "LDA": 4.3, "HSE06": 6.09}, {"member": "ZrO2", "r²SCAN+rVV10": 4.4, "r²SCAN": 4.4, "PBEsol": 3.87, "LDA": 3.9, "HSE06": 5.53}], "agreement": {"margin": 0.03, "all methods": {"on_each_member's_sign": {"agree": 3, "disagree": 0}, "on_each_pair's_order": {"agree": 3, "disagree": 0}}, "r²SCAN against r²SCAN+rVV10": {"on_each_member's_sign": {"agree": 3, "disagree": 0}, "on_each_pair's_order": {"agree": 3, "disagree": 0}, "mean_difference": 0.0, "mean_absolute_difference_as_percent_of_the_mean_size": 0.0, "mean_absolute_difference_in_changes_between_members_as_percent_of_their_mean_size": 0.0}, "PBEsol against r²SCAN+rVV10": {"on_each_member's_sign": {"agree": 3, "disagree": 0}, "on_each_pair's_order": {"agree": 3, "disagree": 0}, "mean_difference": -0.547, "mean_absolute_difference_as_percent_of_the_mean_size": 11.9, "mean_absolute_difference_in_changes_between_members_as_percent_of_their_mean_size": 8.3}, "LDA against r²SCAN+rVV10": {"on_each_member's_sign": {"agree": 3, "disagree": 0}, "on_each_pair's_order": {"agree": 3, "disagree": 0}, "mean_difference": -0.533, "mean_absolute_difference_as_percent_of_the_mean_size": 11.6, "mean_absolute_difference_in_changes_between_members_as_percent_of_their_mean_size": 16.7}, "HSE06 against r²SCAN+rVV10": {"on_each_member's_sign": {"agree": 3, "disagree": 0}, "on_each_pair's_order": {"agree": 3, "disagree": 0}, "mean_difference": 1.16, "mean_absolute_difference_as_percent_of_the_mean_size": 25.3, "mean_absolute_difference_in_changes_between_members_as_percent_of_their_mean_size": 16.7}}}, {"quantity": "the barrier to uniform reversal by the tetragonal structure, in meV per formula unit", "methods_and_checks": ["DFT, from structures that the learned potential PET-MAD proposed. Each semilocal functional has its own relaxations, and any other method is a single point on those of r²SCAN+rVV10. A barrier is its top over the starting state, so it leaves out the larger climb from any lower structure on the way. Barriers have no measured values. The nearest checks against measurements follow, for r²SCAN+rVV10. The steepest slope of a uniform reversal's energy against its polarisation, on the route where it's least, against the coercive fields along c of (111) HfO2 films with Ce, Y or Zr: 7.7 times as large on 5 values (mark 50%). This missed our marks. Films switch by nuclei and moving walls."], "members": [{"member": "Hf0.5Zr0.5O2", "r²SCAN+rVV10": 66.0, "r²SCAN": 70.6, "PBEsol": 61.8, "LDA": 58.6, "HSE06": 62.7}, {"member": "HfO2", "r²SCAN+rVV10": 88.1, "r²SCAN": 87.3, "PBEsol": 81.8, "LDA": 79.6, "HSE06": 83.1}, {"member": "ZrO2", "r²SCAN+rVV10": 46.5, "r²SCAN": 46.2, "PBEsol": 45.2, "LDA": 41.3, "HSE06": 46.2}], "agreement": {"margin": 2.0, "all methods": {"on_each_member's_sign": {"agree": 3, "disagree": 0}, "on_each_pair's_order": {"agree": 3, "disagree": 0}}, "r²SCAN against r²SCAN+rVV10": {"on_each_member's_sign": {"agree": 3, "disagree": 0}, "on_each_pair's_order": {"agree": 3, "disagree": 0}, "mean_difference": 1.17, "mean_absolute_difference_as_percent_of_the_mean_size": 2.8, "mean_absolute_difference_in_changes_between_members_as_percent_of_their_mean_size": 13.0}, "PBEsol against r²SCAN+rVV10": {"on_each_member's_sign": {"agree": 3, "disagree": 0}, "on_each_pair's_order": {"agree": 3, "disagree": 0}, "mean_difference": -3.93, "mean_absolute_difference_as_percent_of_the_mean_size": 5.9, "mean_absolute_difference_in_changes_between_members_as_percent_of_their_mean_size": 12.0}, "LDA against r²SCAN+rVV10": {"on_each_member's_sign": {"agree": 3, "disagree": 0}, "on_each_pair's_order": {"agree": 3, "disagree": 0}, "mean_difference": -7.03, "mean_absolute_difference_as_percent_of_the_mean_size": 10.5, "mean_absolute_difference_in_changes_between_members_as_percent_of_their_mean_size": 7.9}, "HSE06 against r²SCAN+rVV10": {"on_each_member's_sign": {"agree": 3, "disagree": 0}, "on_each_pair's_order": {"agree": 3, "disagree": 0}, "mean_difference": -2.87, "mean_absolute_difference_as_percent_of_the_mean_size": 4.3, "mean_absolute_difference_in_changes_between_members_as_percent_of_their_mean_size": 11.3}}}, {"quantity": "the barrier to uniform reversal across the cation planes, in meV per formula unit", "methods_and_checks": ["DFT, from structures that the learned potential PET-MAD proposed. Each semilocal functional has its own relaxations, and any other method is a single point on those of r²SCAN+rVV10. A barrier is its top over the starting state, so it leaves out the larger climb from any lower structure on the way. Barriers have no measured values. The nearest checks against measurements follow, for r²SCAN+rVV10. The steepest slope of a uniform reversal's energy against its polarisation, on the route where it's least, against the coercive fields along c of (111) HfO2 films with Ce, Y or Zr: 7.7 times as large on 5 values (mark 50%). This missed our marks. Films switch by nuclei and moving walls."], "members": [{"member": "Hf0.5Zr0.5O2", "r²SCAN+rVV10": 140.1, "r²SCAN": 151.7, "PBEsol": 143.1, "LDA": 141.2, "HSE06": 169.9}, {"member": "HfO2", "r²SCAN+rVV10": 158.1, "r²SCAN": 170.4, "PBEsol": 159.7, "LDA": 157.3, "HSE06": 187.0}, {"member": "ZrO2", "r²SCAN+rVV10": 123.4, "r²SCAN": 134.9, "PBEsol": 127.8, "LDA": 125.7, "HSE06": 154.3}], "agreement": {"margin": 2.0, "all methods": {"on_each_member's_sign": {"agree": 3, "disagree": 0}, "on_each_pair's_order": {"agree": 3, "disagree": 0}}, "r²SCAN against r²SCAN+rVV10": {"on_each_member's_sign": {"agree": 3, "disagree": 0}, "on_each_pair's_order": {"agree": 3, "disagree": 0}, "mean_difference": 11.8, "mean_absolute_difference_as_percent_of_the_mean_size": 8.4, "mean_absolute_difference_in_changes_between_members_as_percent_of_their_mean_size": 2.3}, "PBEsol against r²SCAN+rVV10": {"on_each_member's_sign": {"agree": 3, "disagree": 0}, "on_each_pair's_order": {"agree": 3, "disagree": 0}, "mean_difference": 3.0, "mean_absolute_difference_as_percent_of_the_mean_size": 2.1, "mean_absolute_difference_in_changes_between_members_as_percent_of_their_mean_size": 8.1}, "LDA against r²SCAN+rVV10": {"on_each_member's_sign": {"agree": 3, "disagree": 0}, "on_each_pair's_order": {"agree": 3, "disagree": 0}, "mean_difference": 0.867, "mean_absolute_difference_as_percent_of_the_mean_size": 1.0, "mean_absolute_difference_in_changes_between_members_as_percent_of_their_mean_size": 8.9}, "HSE06 against r²SCAN+rVV10": {"on_each_member's_sign": {"agree": 3, "disagree": 0}, "on_each_pair's_order": {"agree": 3, "disagree": 0}, "mean_difference": 29.9, "mean_absolute_difference_as_percent_of_the_mean_size": 21.3, "mean_absolute_difference_in_changes_between_members_as_percent_of_their_mean_size": 5.8}}}, {"quantity": "the barrier on the lowest free path found, in meV per formula unit", "methods_and_checks": ["DFT, from structures that the learned potential PET-MAD proposed. Each semilocal functional has its own relaxations, and any other method is a single point on those of r²SCAN+rVV10. A barrier is its top over the starting state, so it leaves out the larger climb from any lower structure on the way. On a free path the rows of atoms needn't reverse in step, so its barrier depends on the cell's size. The main method is r²SCAN+rVV10. The other methods have only the saddle that is highest in the main one. Barriers have no measured values. The nearest checks against measurements follow, for r²SCAN+rVV10. The steepest slope of a uniform reversal's energy against its polarisation, on the route where it's least, against the coercive fields along c of (111) HfO2 films with Ce, Y or Zr: 7.7 times as large on 5 values (mark 50%). This missed our marks. Films switch by nuclei and moving walls."], "members": [{"member": "Hf0.5Zr0.5O2", "r²SCAN+rVV10": 49.7, "r²SCAN": 54.0, "PBEsol": 49.4, "LDA": 49.1, "HSE06": 59.8}, {"member": "HfO2", "r²SCAN+rVV10": 51.0, "r²SCAN": 55.9, "PBEsol": 50.7, "LDA": 49.9, "HSE06": 61.4}, {"member": "ZrO2", "r²SCAN+rVV10": 44.5, "r²SCAN": 49.7, "PBEsol": 45.3, "LDA": 44.5}]}, {"quantity": "the polarisation that reverses by the tetragonal structure, in μC/cm²", "methods_and_checks": ["DFT, from structures that the learned potential PET-MAD proposed. Each semilocal functional has its own relaxations, and any other method is a single point on those of r²SCAN+rVV10. The nearest checks against measurements follow, for r²SCAN+rVV10. The polarisation by the tetragonal route, against spontaneous ones inferred from Y-doped HfO2 films: 12% off on 3 values (mark 20%). This met our marks. That polarisation, against √3 times the remanent one of (111) HfO2 films with Ce, Y or Zr: 2.1 times as large on 5 values (mark 20%); the changes are 46% off; 2 of 2 go the right way. This missed our marks. A remanent value counts only the part of a film that is polar and switches."], "members": [{"member": "Hf0.5Zr0.5O2", "r²SCAN+rVV10": 51.1, "r²SCAN": 49.5, "PBEsol": 51.8, "LDA": 53.8}, {"member": "HfO2", "r²SCAN+rVV10": 51.2, "r²SCAN": 49.6, "PBEsol": 51.7, "LDA": 54.0}, {"member": "ZrO2", "r²SCAN+rVV10": 50.9, "r²SCAN": 49.0, "PBEsol": 51.6, "LDA": 53.4}], "agreement": {"margin": 0.3, "all methods": {"on_each_member's_sign": {"agree": 3, "disagree": 0}, "on_each_pair's_order": {"agree": 0, "disagree": 0, "too_close_to_tell": 3}}, "r²SCAN against r²SCAN+rVV10": {"on_each_member's_sign": {"agree": 3, "disagree": 0}, "on_each_pair's_order": {"agree": 0, "disagree": 0, "too_close_to_tell": 3}, "mean_difference": -1.7, "mean_absolute_difference_as_percent_of_the_mean_size": 3.3, "mean_absolute_difference_in_changes_between_members_as_percent_of_their_mean_size": null}, "PBEsol against r²SCAN+rVV10": {"on_each_member's_sign": {"agree": 3, "disagree": 0}, "on_each_pair's_order": {"agree": 0, "disagree": 0, "too_close_to_tell": 3}, "mean_difference": 0.633, "mean_absolute_difference_as_percent_of_the_mean_size": 1.2, "mean_absolute_difference_in_changes_between_members_as_percent_of_their_mean_size": null}, "LDA against r²SCAN+rVV10": {"on_each_member's_sign": {"agree": 3, "disagree": 0}, "on_each_pair's_order": {"agree": 0, "disagree": 0, "too_close_to_tell": 3}, "mean_difference": 2.67, "mean_absolute_difference_as_percent_of_the_mean_size": 5.2, "mean_absolute_difference_in_changes_between_members_as_percent_of_their_mean_size": null}}}, {"quantity": "the polarisation that reverses across the cation planes, in μC/cm²", "methods_and_checks": ["DFT, from structures that the learned potential PET-MAD proposed. Each semilocal functional has its own relaxations, and any other method is a single point on those of r²SCAN+rVV10. The nearest checks against measurements follow, for r²SCAN+rVV10. The polarisation by the tetragonal route, against spontaneous ones inferred from Y-doped HfO2 films: 12% off on 3 values (mark 20%). This met our marks. That polarisation, against √3 times the remanent one of (111) HfO2 films with Ce, Y or Zr: 2.1 times as large on 5 values (mark 20%); the changes are 46% off; 2 of 2 go the right way. This missed our marks. A remanent value counts only the part of a film that is polar and switches."], "members": [{"member": "Hf0.5Zr0.5O2", "r²SCAN+rVV10": 65.6, "r²SCAN": 66.7, "PBEsol": 65.3, "LDA": 65.2}, {"member": "HfO2", "r²SCAN+rVV10": 66.4, "r²SCAN": 67.5, "PBEsol": 66.1, "LDA": 65.8}, {"member": "ZrO2", "r²SCAN+rVV10": 64.7, "r²SCAN": 66.0, "PBEsol": 64.6, "LDA": 64.6}], "agreement": {"margin": 0.3, "all methods": {"on_each_member's_sign": {"agree": 3, "disagree": 0}, "on_each_pair's_order": {"agree": 3, "disagree": 0}}, "r²SCAN against r²SCAN+rVV10": {"on_each_member's_sign": {"agree": 3, "disagree": 0}, "on_each_pair's_order": {"agree": 3, "disagree": 0}, "mean_difference": 1.17, "mean_absolute_difference_as_percent_of_the_mean_size": 1.8, "mean_absolute_difference_in_changes_between_members_as_percent_of_their_mean_size": 11.8}, "PBEsol against r²SCAN+rVV10": {"on_each_member's_sign": {"agree": 3, "disagree": 0}, "on_each_pair's_order": {"agree": 3, "disagree": 0}, "mean_difference": -0.233, "mean_absolute_difference_as_percent_of_the_mean_size": 0.4, "mean_absolute_difference_in_changes_between_members_as_percent_of_their_mean_size": 11.8}, "LDA against r²SCAN+rVV10": {"on_each_member's_sign": {"agree": 3, "disagree": 0}, "on_each_pair's_order": {"agree": 3, "disagree": 0}, "mean_difference": -0.367, "mean_absolute_difference_as_percent_of_the_mean_size": 0.6, "mean_absolute_difference_in_changes_between_members_as_percent_of_their_mean_size": 29.4}}}]}